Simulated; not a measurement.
{"formula": "RbBr", "space_group": "Fm-3m", "property": "sound speeds, the Debye temperature, and rough estimates of the thermal conductivity", "method": {"name": "Christoffel's equation for sound, starting from the crystal as relaxed in revPBE", "program": "dft", "run_in": "revPBE", "by_quantity": ["Debye temperature, longitudinal speed of sound, transverse speed of sound: revPBE, from the elastic constants"], "in_general": "The elastic constants, from strained cells in the ground state's own method, give the speeds and the Debye temperature. Cahill's model gives the conductivity of a glass, and Slack's formula a rough one for the crystal, with no scattering calculated and the anharmonicity guessed from Poisson's ratio. In our test on 51 measured crystals, with r²SCAN's elastic constants, Slack's was typically off by a factor of 2.6, either way. The ground state's own program gives the stresses. Our own scripts fit the elastic constants to them, and apply the published formulas."}, "values": {"longitudinal_sound_speed_of_a_polycrystal_in_km/s": 2.36, "shear_sound_speed_of_a_polycrystal_in_km/s": 1.36, "Debye_mean_of_the_sound_speeds_in_km/s": 1.49, "highest_sound_speed_in_any_direction_in_km/s": 2.57, "lowest_sound_speed_in_any_direction_in_km/s": 1.2, "acoustic_impedance_of_a_polycrystal_in_MRayl": 6.9, "Debye_temperature_from_the_elastic_constants_in_K": 123, "least_lattice_thermal_conductivity_at_300_K_by_Cahill's_model_in_W/(m_K)": 0.21, "lattice_thermal_conductivity_at_300_K_by_Slack's_formula_in_W/(m_K)": 1.6}, "structure": {"cell": {"a": 7.216}, "sites": [["Rb", "4a", 0, 0, 0], ["Br", "4b", 0.5, 0.5, 0.5]], "relaxed_in": "revPBE", "starting_structure": "a measured one from the Crystallography Open Database"}, "notes_on_the_results": {"notes": ["Sound, from the elastic constants by the DFT code's revPBE: in a polycrystal 2.36 km/s lengthwise and 1.36 in shear, from a bulk modulus of 9.2 GPa, a shear modulus of 5.4 GPa and a density of 2.92 g/cm³. Its acoustic impedance is 6.9 MRayl.", "The three waves' speeds in km/s are 2.57, 1.20 and 1.20 along a. Over all directions they range from 1.20 to 2.57.", "Debye temperature: 123 K, from a mean speed of 1.49 km/s, which is over the single crystal's directions and weights the slowest waves most.", "Cahill's model gives 0.21 W/(m K) at 300 K for the conductivity that its lattice would have as a glass, which is roughly the least that it could have.", "Slack's formula gives 1.6 W/(m K) at 300 K, for 2 atoms in the primitive cell and a Grüneisen parameter of 1.52, which is only guessed from Poisson's ratio, 0.25. No scattering of phonons was calculated."]}, "run_times": {"this_calculation": ["revPBE relaxation in a fixed cell for the elastic constants, 2 runs (2 atoms, 6×6×6 k-mesh, 1 step): 1 s each on 4 vCPUs (Intel Xeon)."]}}